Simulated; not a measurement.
{"material": "amorphous SiO₂/largely crystalline HfO₂ with an oxide layer of 50% Al and 50% Ba", "family": "dipole layers between amorphous silica and largely crystalline hafnia", "design": {"dopant": "Ba", "codopant": "Al", "share": 50}, "added_cations_1e14_per_cm2": {"Al": 3.63, "Ba": 3.63}, "method": "Learned potentials made this structure. NEP89 quenched the two films, and PET-MAD relaxed them, and then, with every mass set to 25 u, melted the middle of the stack at 5000 K, held it at 3200 K for 4.5 ps, cooled it to 1400 K in 9 ps and then to 100 K, and relaxed it. r²SCAN at 500 eV (PAW, Γ point, dipole correction) then relaxed it for up to 12 steps, towards 0.12 eV/Å. Atoms tagged 0 stayed where the potentials put them, and those tagged 2 moved as one body. The undoped stacks' and crystalline oxides' values were calculated beforehand in the DFT code, with the same PAW files. A threshold shift is the vacuum step of a blank, which is the same stack with a layer of HfO₂, less this stack's.", "check_against_measurements": "This method missed its check: for six elements, differences between mean shifts were 0.32 V off, where 0.25 was allowed and predicting no change gives 0.44. That supports a large change's direction, and not its size. The other quantities are unchecked. Measured with Al alone, in other stacks: +40 mV for each 10¹⁴/cm² (Suarez-Segovia et al., IEEE Electron Device Letters), and +0.12 V for 0.56 nm of its oxide (Zheng et al., IEEE Transactions on Electron Devices, 2022). No measured shift was compared for Ba.", "limits": "There is no silicon channel, gate metal or fixed charge, and the layer was put at the interface by hand. The potentials have no explicit long-range electrostatics. PET-MAD's energies favour large dipoles more than r²SCAN's do, so it probably exaggerates differences between layers. The slab's free faces can set its gap. The melt's height is fixed by an assumed volume for each oxide, which the added thickness mostly repeats.", "note": "This is one small glass. Its step scatters from glass to glass by 0.6 to 1.2 V, depending on the layer, so only the mean of many is a prediction. A state's shares are as the DFT code divides it among the atoms, and another division would give other shares.", "zero_of_the_shifts": "The blank only adds HfO₂ to HfO₂, which should shift nothing, yet its vacuum step lies 0.26 ± 0.05 V from that of the stack with no layer, for an unknown cause. So the zero of these shifts is unsure by about that much, and those from the blank were mostly more negative than the measured ones.", "threshold_shift_of_all_cells_V": {"mean": -0.695, "standard_error": 0.081, "cells": 128, "mean_from_the_stack_with_no_layer": -0.43}, "r2SCAN": {"vacuum_step_hafnia_less_silica_eV": -0.838, "slab_gap_eV": 3.997, "highest_filled_state_shares": {"Si": 0.0, "O": 0.94, "Hf": 0.06, "Al": 0.0, "Ba": 0.0}, "lowest_empty_state_shares": {"Si": 0.0, "O": 0.4, "Hf": 0.6, "Al": 0.0, "Ba": 0.0}, "threshold_shift_V": -1.095, "largest_force_left_eV_per_angstrom": 0.081, "dopants": {"Al": {"effective_coordination_number": 4.08, "oxygen_bond_angstrom": 1.779, "share_of_its_oxygens_on_Si": 0.29, "share_of_its_oxygens_on_Hf": 0.64}, "Ba": {"effective_coordination_number": 5.32, "oxygen_bond_angstrom": 2.726, "share_of_its_oxygens_on_Si": 0.55, "share_of_its_oxygens_on_Hf": 0.55}}, "Si_O_Si_bridges": 42, "oxygens_on_one_Si": 11, "O_O_bonds": 0}, "structure_from_the_learned_potentials": {"cell_angstrom": [10.5, 10.5, 29.0], "elements": "Si O O O O Si Si O O O Si O Si O O Si Si O Si Si O O O O O O O Si O O Si O O O O O O O Si O Si Si O O Si O Si O O O O Si O O O O Si O O O Si O O Si O O Si O O Si Si Si O Hf Hf O O O O O O O O Hf O Hf O O O O O Hf O Hf O Hf O O O O O Hf Hf O O Hf Hf O O O O O Hf Hf O O O O Hf Hf O O O O Hf Hf O O O O Hf Hf O O Hf Hf O Hf Hf O O O Hf O O O Al O O Al O Ba O O Al Ba Ba O Ba O O Al", "tags": "000001011011011100101010101100101100001101100101011011011110000110100100221222121111112221212121122121112212111222111122122112111222222112212211111111111111111111", "positions_angstrom": [[2.89, 8.423, 5.817], [7.888, 6.806, 6.165], [8.286, 2.009, 7.143], [9.665, 8.575, 5.669], [4.387, 8.602, 5.241], [0.299, 0.454, 12.639], [6.776, 9.222, 8.698], [4.268, 3.65, 9.736], [1.399, 6.261, 11.845], [8.072, 8.752, 7.834], [9.477, 8.202, 11.758], [0.407, 4.107, 13.141], [1.938, 3.24, 6.884], [7.054, 10.497, 9.636], [3.893, 3.886, 14.411], [9.147, 5.924, 9.95], [1.843, 8.073, 8.358], [3.144, 2.26, 6.404], [6.922, 7.461, 10.931], [1.388, 6.0, 6.358], [5.789, 1.936, 10.647], [4.971, 0.527, 5.651], [3.438, 7.857, 11.98], [1.742, 9.541, 5.459], [10.037, 4.757, 10.63], [8.966, 5.626, 8.353], [7.659, 6.028, 10.673], [9.63, 1.344, 18.044], [0.643, 9.047, 7.816], [0.4, 2.81, 6.579], [0.86, 1.266, 9.875], [2.182, 4.626, 6.121], [3.1, 5.861, 9.94], [10.43, 2.783, 18.317], [7.006, 9.18, 5.406], [5.868, 2.868, 6.096], [1.496, 6.551, 7.89], [10.315, 5.756, 6.061], [2.507, 7.026, 10.956], [6.217, 7.964, 9.572], [8.16, 8.385, 6.24], [6.415, 0.458, 11.066], [7.312, 0.746, 12.32], [10.125, 0.452, 6.189], [8.85, 5.644, 6.73], [10.429, 9.467, 12.025], [0.329, 9.528, 6.279], [9.26, 7.391, 13.122], [4.987, 1.571, 8.155], [0.093, 1.383, 11.261], [2.013, 8.187, 9.934], [9.874, 1.693, 7.161], [9.876, 7.323, 10.405], [5.17, 9.939, 11.473], [2.157, 7.042, 5.381], [5.869, 7.388, 12.163], [4.793, 8.638, 12.419], [2.375, 1.07, 9.871], [7.962, 8.648, 11.316], [5.635, 9.435, 7.571], [4.702, 1.822, 6.562], [6.578, 3.609, 8.457], [3.113, 8.473, 7.434], [0.735, 4.75, 11.768], [9.763, 1.05, 13.721], [1.97, 3.516, 8.468], [2.79, 4.27, 9.69], [10.328, 1.296, 8.645], [8.047, 4.34, 6.265], [5.457, 2.68, 9.237], [7.188, 3.207, 6.987], [5.518, 9.542, 5.958], [3.489, 1.895, 21.931], [10.489, 0.425, 23.324], [1.612, 6.946, 18.162], [6.985, 1.895, 21.936], [5.234, 4.382, 23.701], [5.24, 6.824, 23.752], [7.922, 9.708, 14.638], [5.241, 9.632, 23.697], [8.781, 8.477, 20.07], [3.606, 3.474, 18.185], [5.843, 0.548, 16.188], [3.319, 9.592, 19.494], [0.007, 8.31, 18.107], [0.056, 4.352, 19.653], [10.486, 4.423, 21.744], [10.483, 7.146, 21.939], [10.494, 9.674, 21.74], [7.12, 8.472, 17.812], [1.742, 9.629, 23.695], [3.274, 4.285, 16.23], [3.486, 4.424, 21.745], [3.578, 4.83, 19.721], [10.487, 1.898, 21.938], [6.88, 4.252, 19.381], [2.082, 2.512, 16.407], [3.487, 7.144, 21.941], [8.735, 4.382, 23.7], [9.342, 7.306, 15.934], [6.991, 7.142, 21.933], [1.986, 1.957, 18.411], [8.828, 7.233, 17.774], [5.468, 5.653, 19.714], [1.741, 1.571, 23.747], [3.49, 0.425, 23.322], [7.027, 9.603, 19.582], [8.733, 6.827, 23.759], [7.374, 5.755, 18.088], [1.676, 5.651, 19.773], [6.203, 0.754, 19.209], [3.493, 9.669, 21.741], [6.987, 5.676, 23.328], [8.735, 3.012, 22.226], [5.198, 3.137, 20.094], [5.214, 8.658, 19.936], [4.716, 8.285, 16.695], [4.989, 5.385, 16.548], [6.986, 0.427, 23.327], [8.737, 8.262, 22.224], [7.391, 2.335, 14.725], [1.735, 4.379, 23.7], [8.741, 9.635, 23.692], [3.732, 0.859, 18.37], [6.026, 9.152, 15.557], [1.736, 8.26, 22.224], [1.729, 8.35, 20.159], [0.478, 0.488, 17.666], [1.739, 0.424, 19.853], [5.235, 1.576, 23.754], [5.236, 3.014, 22.226], [5.24, 8.26, 22.225], [1.731, 6.821, 23.753], [6.988, 9.672, 21.743], [10.482, 5.675, 23.329], [5.451, 6.822, 17.849], [1.8, 3.19, 20.067], [1.738, 3.013, 22.224], [3.484, 5.674, 23.331], [8.671, 3.626, 20.077], [8.735, 1.575, 23.753], [6.988, 4.42, 21.745], [0.127, 9.645, 19.582], [3.58, 6.546, 18.576], [2.503, 8.837, 17.869], [1.937, 3.836, 11.012], [5.101, 2.002, 18.67], [1.898, 5.674, 16.575], [8.613, 1.586, 16.864], [8.482, 7.965, 14.582], [9.015, 0.498, 19.29], [2.592, 10.123, 15.736], [6.864, 7.367, 14.971], [4.743, 9.188, 13.93], [8.028, 0.858, 13.897], [6.171, 5.022, 14.281], [10.281, 3.335, 15.327], [6.34, 2.96, 17.721], [3.477, 2.132, 12.453], [10.127, 5.747, 18.324], [1.766, 0.481, 13.269], [6.949, 1.881, 16.391]]}, "structure_after_r2SCAN": {"cell_angstrom": [10.5, 10.5, 29.0], "elements": "Si O O O O Si Si O O O Si O Si O O Si Si O Si Si O O O O O O O Si O O Si O O O O O O O Si O Si Si O O Si O Si O O O O Si O O O O Si O O O Si O O Si O O Si O O Si Si Si O Hf Hf O O O O O O O O Hf O Hf O O O O O Hf O Hf O Hf O O O O O Hf Hf O O Hf Hf O O O O O Hf Hf O O O O Hf Hf O O O O Hf Hf O O O O Hf Hf O O Hf Hf O Hf Hf O O O Hf O O O Al O O Al O Ba O O Al Ba Ba O Ba O O Al", "tags": "000001011011011100101010101100101100001101100101011011011110000110100100221222121111112221212121122121112212111222111122122112111222222112212211111111111111111111", "positions_angstrom": [[2.89, 8.423, 5.817], [7.888, 6.806, 6.165], [8.286, 2.009, 7.143], [9.665, 8.575, 5.669], [4.387, 8.602, 5.241], [0.354, 0.207, 12.578], [6.776, 9.222, 8.698], [4.269, 3.577, 9.776], [1.364, 6.145, 11.829], [8.072, 8.752, 7.834], [9.48, 8.029, 11.694], [0.358, 3.961, 13.137], [1.938, 3.24, 6.884], [7.089, 10.447, 9.665], [4.026, 3.287, 14.223], [9.135, 5.812, 9.945], [1.843, 8.073, 8.358], [3.144, 2.26, 6.404], [6.892, 7.331, 10.865], [1.388, 6.0, 6.358], [5.841, 1.868, 10.65], [4.971, 0.527, 5.651], [3.349, 7.81, 11.983], [1.742, 9.541, 5.459], [10.007, 4.64, 10.632], [8.966, 5.626, 8.353], [7.632, 5.902, 10.624], [9.75, 0.515, 17.782], [0.643, 9.047, 7.816], [0.4, 2.81, 6.579], [0.886, 1.148, 9.831], [2.182, 4.626, 6.121], [3.09, 5.796, 9.954], [10.544, 1.942, 18.103], [7.006, 9.18, 5.406], [5.868, 2.868, 6.096], [1.496, 6.551, 7.89], [10.315, 5.756, 6.061], [2.453, 6.949, 10.953], [6.249, 7.915, 9.509], [8.16, 8.385, 6.24], [6.429, 0.368, 11.092], [7.373, 0.555, 12.32], [10.125, 0.452, 6.189], [8.85, 5.644, 6.73], [10.421, 9.304, 11.864], [0.329, 9.528, 6.279], [9.422, 7.132, 13.01], [4.987, 1.571, 8.155], [0.216, 1.248, 11.264], [1.983, 8.127, 9.935], [9.874, 1.693, 7.161], [9.861, 7.218, 10.314], [5.16, 9.856, 11.478], [2.157, 7.042, 5.381], [5.755, 7.23, 11.994], [4.77, 8.492, 12.365], [2.393, 0.922, 9.706], [7.936, 8.465, 11.367], [5.635, 9.435, 7.571], [4.702, 1.822, 6.562], [6.578, 3.609, 8.457], [3.113, 8.473, 7.434], [0.708, 4.624, 11.777], [9.84, 0.736, 13.697], [1.97, 3.516, 8.468], [2.79, 4.208, 9.721], [10.328, 1.296, 8.645], [8.047, 4.34, 6.265], [5.482, 2.65, 9.255], [7.188, 3.207, 6.987], [5.518, 9.542, 5.958], [3.592, 0.995, 21.686], [10.592, -0.475, 23.08], [1.695, 6.134, 17.957], [7.088, 0.995, 21.691], [5.337, 3.482, 23.456], [5.343, 5.924, 23.507], [8.018, 9.242, 14.564], [5.344, 8.732, 23.453], [8.886, 7.589, 19.796], [3.761, 2.645, 17.955], [5.914, -0.005, 16.155], [3.437, 8.765, 19.213], [0.112, 7.491, 17.841], [0.143, 3.513, 19.417], [10.589, 3.523, 21.499], [10.586, 6.246, 21.694], [10.597, 8.774, 21.495], [7.25, 7.78, 17.557], [1.844, 8.729, 23.45], [3.413, 3.555, 16.046], [3.589, 3.524, 21.501], [3.648, 3.992, 19.509], [10.59, 0.998, 21.693], [6.958, 3.482, 19.272], [2.163, 1.813, 16.191], [3.59, 6.244, 21.697], [8.838, 3.482, 23.455], [9.214, 6.49, 15.729], [7.094, 6.242, 21.688], [2.11, 1.153, 18.168], [8.893, 6.458, 17.63], [5.496, 4.843, 19.579], [1.844, 0.671, 23.503], [3.593, -0.475, 23.078], [7.148, 8.813, 19.354], [8.836, 5.927, 23.514], [7.436, 5.046, 18.018], [1.742, 4.815, 19.549], [6.262, -0.063, 19.047], [3.596, 8.769, 21.496], [7.09, 4.776, 23.083], [8.838, 2.112, 21.982], [5.28, 2.296, 19.889], [5.341, 7.767, 19.636], [4.847, 7.602, 16.588], [5.118, 4.681, 16.389], [7.089, -0.473, 23.082], [8.84, 7.362, 21.979], [7.459, 1.902, 14.702], [1.838, 3.479, 23.455], [8.844, 8.735, 23.447], [3.833, 0.044, 18.141], [6.092, 8.595, 15.496], [1.839, 7.36, 21.979], [1.831, 7.5, 19.903], [0.595, -0.334, 17.401], [1.841, -0.412, 19.602], [5.338, 0.676, 23.509], [5.339, 2.115, 21.981], [5.343, 7.36, 21.98], [1.834, 5.921, 23.509], [7.091, 8.772, 21.498], [10.585, 4.775, 23.085], [5.527, 6.101, 17.748], [1.913, 2.36, 19.817], [1.841, 2.113, 21.979], [3.587, 4.774, 23.086], [8.775, 2.786, 19.844], [8.838, 0.675, 23.508], [7.091, 3.52, 21.5], [0.256, 8.808, 19.336], [3.64, 5.72, 18.359], [2.579, 8.035, 17.622], [1.923, 3.734, 11.013], [5.215, 1.195, 18.425], [1.958, 4.863, 16.352], [8.726, 0.82, 16.633], [8.507, 7.467, 14.454], [9.126, -0.352, 19.022], [2.537, 9.491, 15.48], [6.853, 6.913, 14.62], [4.776, 8.909, 13.911], [8.127, 0.434, 13.889], [6.324, 4.431, 14.143], [10.333, 3.121, 15.386], [6.493, 2.258, 17.636], [3.418, 1.793, 12.268], [10.196, 4.895, 18.05], [1.832, 0.106, 13.154], [7.073, 1.276, 16.29]]}, "run_times": ["melt and quench of 2 cells with the learned potential PET-MAD, 64 runs (162 atoms): 2,515 to 5,271 s each on 4 vCPUs (AMD EPYC, Intel Xeon).", "r²SCAN relaxation, 128 runs (162 atoms): 84 to 915 s each on 16 vCPUs (AMD EPYC, Intel Xeon).", "HSE06 single point, 4 runs (162 atoms): 379 to 1,149 s each on 16 vCPUs (AMD EPYC, Intel Xeon)."]}